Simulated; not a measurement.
{"title": "Pb (adatom) + Ge (top layer) → Pb (top layer) + Ge (adatom), on Si(001)-2×1, with its top layer of Ge, with its path", "sort": "an adatom's exchange into the top layer", "process": "epitaxy on Si from the vapour, or its doping, pretreatment or contamination", "equation": "Pb (adatom) + Ge (top layer) → Pb (top layer) + Ge (adatom)", "surface": "Si(001)-2×1, with its top layer of Ge: rows of dimers, eight to a cell. It is clean. Before the step it holds one adatom, in the lowest place that was found outside the top layer. The displaced atom ends wherever the lowest path that was found leaves it, which needn't be its own lowest place.", "series": [{"series": "an adatom's exchange into the top layer, as the dopant changes (crystal: Si; face: (001)-2×1; cover: none; top layers: with its top layer of Ge)", "what_changes": "the dopant", "here": "Pb"}, {"series": "an adatom's exchange into the top layer, as the top layers change (dopant: Pb; crystal: Si; face: (001)-2×1; cover: none)", "what_changes": "the top layers", "here": "with its top layer of Ge"}], "method": {"slab": "The slab has 7 atomic layers, and was built at the bulk's r²SCAN+rVV10 lattice constants. Its lowest two layers are held, as is the underside's ending of H. The top's reconstruction and cover were chosen, and weren't tested against others. For this record DFT relaxed all but the 64 held atoms of the slab's 145 (PbGe₁₆Si₉₆H₃₂), in a periodic cell of 15.37 by 15.37 Å at 90° (2.36 nm²) that is 25 Å high.", "dft": "Plane-wave PAW DFT in our DFT code, with a cutoff of 510 eV (around which the plane waves fade out), the single k-point (0.25, 0.25), Gaussian smearing of 0.02 eV and a dipole correction. Structures were converged on r²SCAN+rVV10's own forces, to 0.03 eV/Å unless a doubt says otherwise, by our optimiser, in which a learned potential only chooses the next point. Each energy is then a single point with a search for lower electronic states, magnetic ones included. The values in HSE06-D3(BJ), rev-vdW-DF2 and RPBE are such single points on r²SCAN+rVV10's structures, and not those methods' own minima or saddles. RPBE has no dispersion term, so can put a state that dispersion binds, as it does a large adsorbed molecule, far too high.", "search": "Paths were searched with the potential PET-MAD (PET-MAD-S 1.6, learned from r²SCAN without spin), with D3(BJ) added. It relaxed 28 chains of images to 7 given ends, and found 27 paths, repeats included. 6 of the lowest paths were then tried in DFT. The record gives one that runs downhill from the gas if there is one, and otherwise the lowest, preferring those without side reactions. Each saddle has a negative curvature in DFT, and was followed down on both sides. A lower path, or another reaction altogether, may exist.", "zero_point_terms": "They are harmonic, from the vibrations of 6 atoms at and around the reacting bonds, with all the others held. Each is for r²SCAN+rVV10's own states, and needn't suit a method whose value is between others. ", "warnings": "The optimiser's points go through the program's interface for dynamics, which can warn of a trajectory's energy whenever the search jumps to an unrelated structure. A real change of electronic state at a given structure shows against its single point, and is then listed as a doubt."}, "known_errors": ["This sort of step hasn't been checked against measurements. Where 17 of our saddles' energies from the gas were set against experiments, mostly for small molecules on silicon and metals, r²SCAN+rVV10 was off by 0.38 eV on average (70% of their mean size), and too low in 16. On the same structures the error was 0.30 eV (55%) in rev-vdW-DF2, 0.28 eV (51%) in RPBE.", "In 94 random steps of this kind, a second search with two to four times the tries found a path more than 0.1 eV lower, or one with no barrier, in 6, where barriers averaged 1.0 eV. Six slower ones hadn't ended, and neither search can find a mechanism that wasn't among its routes.", "On our structures, mostly of non-metals, VASP's single points repeated 133 of r²SCAN+rVV10's barriers to 0.008 eV on average (1% of their mean size), and 159 reaction energies to 0.012 eV (1%). A finer k-mesh moved such values by under 0.01 eV on average (under 1%), and by 0.17 eV at most.", "Energies are electronic ones, extrapolated to no smearing, with no zero-point, thermal or entropy terms and no spin–orbit coupling. They hold for this slab and coverage, and the slab's size wasn't varied for this case."], "doubts": ["Some of these results are doubtful; see the notes after them."], "reacting_bonds": {"site_and_mechanism": "the Pb adatom takes a top Ge atom's place, and pushes it out onto the surface"}, "outcome": "6 saddles were found on the path.", "values": [{"quantity": "barrier", "definition": "The energy of saddle 6 less that of the surface before the step. It's the path's largest rise from a minimum to a later saddle.", "eV": {"r²SCAN+rVV10": 1.43, "HSE06-D3(BJ)": 1.5, "rev-vdW-DF2": 1.16, "RPBE": 1.28}, "agreement": "The slab's 3 methods with dispersion span 0.34 eV, or 24% of r²SCAN+rVV10's value.", "zero_point_term_to_add_eV": {"r²SCAN+rVV10": -0.02}}, {"quantity": "reverse barrier", "definition": "The energy of saddle 6 less that of the path's end. It's the largest such rise on the way back from the path's end.", "eV": {"r²SCAN+rVV10": 0.67, "HSE06-D3(BJ)": 0.74, "rev-vdW-DF2": 0.47, "RPBE": 0.52}, "agreement": "The slab's 3 methods with dispersion span 0.27 eV, or 40% of r²SCAN+rVV10's value.", "zero_point_term_to_add_eV": {"r²SCAN+rVV10": -0.02}}, {"quantity": "reaction energy", "definition": "The energy of the path's end less that of the surface before the step. It's negative where the step releases energy. The product is the minimum in which this path ends, and may not be the lowest.", "eV": {"r²SCAN+rVV10": 0.76, "HSE06-D3(BJ)": 0.76, "rev-vdW-DF2": 0.68, "RPBE": 0.76}, "agreement": "The slab's 3 methods with dispersion agree on the sign, and span 0.08 eV, or 11% of r²SCAN+rVV10's value. RPBE, without dispersion, has the same sign as r²SCAN+rVV10.", "zero_point_term_to_add_eV": {"r²SCAN+rVV10": 0.0}}, {"quantity": "reaction energy to the lowest product found", "definition": "The same equation's energy, to the lowest product of a separate search over sites and conformers, which a learned potential proposed and DFT relaxed. No path to that product was calculated. This case's series take this value. In it Ge10 is bonded to Ge11, Si27 and Ge15; Pb145 is bonded to Si26, Si22 and Ge9.", "eV": {"r²SCAN+rVV10": 0.35, "HSE06-D3(BJ)": 0.35, "rev-vdW-DF2": 0.33, "RPBE": 0.36}, "agreement": "The slab's 3 methods with dispersion agree on the sign, and span 0.02 eV, or 6% of r²SCAN+rVV10's value. RPBE, without dispersion, has the same sign as r²SCAN+rVV10."}], "rate_constants": {"about": "log₁₀ of rates in s⁻¹ over one saddle at one site, by harmonic transition-state theory. Each takes its method's energies, and r²SCAN+rVV10's quantum vibrations of the atoms that the zero-point terms cover, with those under 50 cm⁻¹ raised to that. The spread is that of the methods with dispersion. It isn't the whole error, since tunnelling, other paths, anharmonic motion and the other atoms' entropy are left out. None is given where a barrier is too low for the theory, or from a molecule that the method binds by under 3kT. They haven't been checked against measurements, and aren't rates of growth or etching.", "tables": [{"of": "From the surface before the step over saddle 6. ", "rates": [{"celsius": 400, "log10_per_second": {"r²SCAN+rVV10": 2.5, "HSE06-D3(BJ)": 2.0, "rev-vdW-DF2": 4.6, "RPBE": 3.7}, "spread_in_decades": 2.6}, {"celsius": 600, "log10_per_second": {"r²SCAN+rVV10": 5.0, "HSE06-D3(BJ)": 4.6, "rev-vdW-DF2": 6.6, "RPBE": 5.9}, "spread_in_decades": 2.0}, {"celsius": 800, "log10_per_second": {"r²SCAN+rVV10": 6.5, "HSE06-D3(BJ)": 6.2, "rev-vdW-DF2": 7.8, "RPBE": 7.2}, "spread_in_decades": 1.6}, {"celsius": 1000, "log10_per_second": {"r²SCAN+rVV10": 7.6, "HSE06-D3(BJ)": 7.3, "rev-vdW-DF2": 8.6, "RPBE": 8.2}, "spread_in_decades": 1.3}]}, {"of": "Backwards from the path's end over saddle 6. ", "rates": [{"celsius": 400, "log10_per_second": {"r²SCAN+rVV10": 8.2, "HSE06-D3(BJ)": 7.7, "rev-vdW-DF2": 9.7, "RPBE": 9.4}, "spread_in_decades": 2.0}, {"celsius": 600, "log10_per_second": {"r²SCAN+rVV10": 9.4, "HSE06-D3(BJ)": 9.0, "rev-vdW-DF2": 10.5, "RPBE": 10.3}, "spread_in_decades": 1.5}, {"celsius": 800, "log10_per_second": {"r²SCAN+rVV10": 10.1, "HSE06-D3(BJ)": 9.8, "rev-vdW-DF2": 11.0, "RPBE": 10.8}, "spread_in_decades": 1.2}, {"celsius": 1000, "log10_per_second": {"r²SCAN+rVV10": 10.6, "HSE06-D3(BJ)": 10.3, "rev-vdW-DF2": 11.4, "RPBE": 11.2}, "spread_in_decades": 1.1}]}]}, "notes": ["rev-vdW-DF2's values are less sure, since the program warned of saddle 2 (changed order).", "RPBE's values are less sure, since the program warned of saddle 2 (changed order)."], "states": {"about": "All of these are r²SCAN+rVV10's, unless a key names another method. An atom's number is its place in the cell, and a bonded neighbour is any atom within about 1.3 times the sum of the covalent radii, which at a saddle can be a mere contact. Energies count from the surface before the step, with any arriving gas far away. An imaginary wavenumber is from DFT's curvature along a direction that the optimiser's model gave, so its size is a lower limit. Bader's charges are left out where their basins were doubtful, and on a slab with covalent bonds between like atoms, where their signs can mislead. Löwdin's are on another scale, and are too positive by the electrons that their orbitals miss, as their mean shows. Atoms' moments are Hirshfeld's. A slab's gap and edges are those of the whole thin slab at its k-points, surface states and underside included, so they aren't the material's own. Those points omit Γ, so they can overstate even the slab's gap, and serve only to compare states. The dipole is the whole cell's, and is positive where its positive end is on top.", "in_order": [{"state": "the surface before the step", "is": "a minimum", "energy_eV": 0.0, "bonded_neighbours_Å": {"Ge6": "Si18 2.42, Si22 2.48, Ge5 2.59, Pb145 2.75", "Pb145": "Ge6 2.75, Ge10 2.92, Si22 2.92"}, "loewdin_charges_e": {"Ge6": -0.11, "Pb145": 0.37, "mean of all atoms": 0.04}, "gap_eV": {"r²SCAN+rVV10": 0.67, "HSE06-D3(BJ)": 1.02}, "band_edges_from_the_vacuum_eV": {"r²SCAN+rVV10": {"highest_filled": -4.98, "lowest_empty": -4.31}, "HSE06-D3(BJ)": {"highest_filled": -5.07, "lowest_empty": -4.05}}, "dipole_e_Å": 0.15}, {"state": "the path's start", "is": "a minimum", "energy_eV": 0.0}, {"state": "saddle 1", "is": "a saddle", "energy_eV": 0.35, "imaginary_wavenumber_per_cm": 27, "bonded_neighbours_Å": {"Ge6": "Si22 2.38, Si18 2.41, Ge5 2.65, Pb145 2.74", "Pb145": "Ge6 2.74, Ge10 2.90"}, "loewdin_charges_e": {"Ge6": -0.17, "Pb145": 0.43, "mean of all atoms": 0.04}, "gap_eV": {"r²SCAN+rVV10": 0.6, "HSE06-D3(BJ)": 0.96}, "dipole_e_Å": 0.32, "other_bonds_since_the_reactants": "Si22–Pb145 parted"}, {"state": "intermediate 1", "is": "a minimum", "energy_eV": 0.11, "other_bonds_since_the_reactants": "Ge5–Pb145 formed, and Si22–Pb145 parted"}, {"state": "saddle 2", "is": "a saddle", "energy_eV": 1.17, "imaginary_wavenumber_per_cm": 71, "bonded_neighbours_Å": {"Ge6": "Si18 2.43, Si22 2.51, Pb145 2.75", "Pb145": "Ge6 2.75, Ge5 2.91, Ge10 3.02, Si22 3.03"}, "loewdin_charges_e": {"Ge6": -0.1, "Pb145": 0.38, "mean of all atoms": 0.04}, "moments_muB": {"cell": -2.0, "Ge6": -0.39, "Pb145": -0.39, "Ge5": -0.38}, "gap_eV": {"r²SCAN+rVV10": 0.32, "HSE06-D3(BJ)": 0.57}, "dipole_e_Å": 0.13, "other_bonds_since_the_reactants": "Ge5–Pb145 formed, and Ge5–Ge6 parted"}, {"state": "intermediate 2", "is": "a minimum", "energy_eV": 0.73, "other_bonds_since_the_reactants": "Ge5–Pb145 and Si18–Pb145 formed, and Ge5–Ge6 and Ge10–Pb145 parted"}, {"state": "saddle 3", "is": "a saddle", "energy_eV": 1.22, "imaginary_wavenumber_per_cm": 79, "bonded_neighbours_Å": {"Ge6": "Si22 2.47, Pb145 2.58", "Pb145": "Ge6 2.58, Ge5 2.73, Si18 2.82, Si22 3.11"}, "loewdin_charges_e": {"Ge6": 0.09, "Pb145": 0.33, "mean of all atoms": 0.04}, "gap_eV": {"r²SCAN+rVV10": 0.76, "HSE06-D3(BJ)": 1.13}, "dipole_e_Å": 0.03, "other_bonds_since_the_reactants": "Ge5–Pb145 and Si18–Pb145 formed, and Ge5–Ge6, Ge6–Si18 and Ge10–Pb145 parted"}, {"state": "intermediate 3", "is": "a minimum", "energy_eV": 0.7, "other_bonds_since_the_reactants": "Ge5–Pb145, Ge6–Ge10 and Si18–Pb145 formed, and Ge5–Ge6, Ge6–Si18 and Ge10–Pb145 parted"}, {"state": "saddle 4", "is": "a saddle", "energy_eV": 0.81, "imaginary_wavenumber_per_cm": 59, "bonded_neighbours_Å": {"Ge6": "Ge10 2.44, Si22 2.47, Pb145 2.83", "Pb145": "Si18 2.74, Si22 2.86, Ge6 2.83, Ge5 2.87"}, "loewdin_charges_e": {"Ge6": 0.05, "Pb145": 0.16, "mean of all atoms": 0.04}, "moments_muB": {"cell": 0.0, "Ge9": 0.37, "Ge5": -0.34}, "gap_eV": {"r²SCAN+rVV10": 0.53, "HSE06-D3(BJ)": 0.76}, "dipole_e_Å": 0.03, "other_bonds_since_the_reactants": "Ge5–Pb145, Ge6–Ge10 and Si18–Pb145 formed, and Ge5–Ge6, Ge6–Si18 and Ge10–Pb145 parted"}, {"state": "intermediate 4", "is": "a minimum", "energy_eV": 0.79, "other_bonds_since_the_reactants": "Ge5–Pb145, Ge6–Ge10 and Si18–Pb145 formed, and Ge5–Ge6, Ge6–Si18 and Ge10–Pb145 parted"}, {"state": "saddle 5", "is": "a saddle", "energy_eV": 0.85, "imaginary_wavenumber_per_cm": 108, "bonded_neighbours_Å": {"Ge6": "Ge10 2.41, Si22 2.45, Pb145 2.92", "Pb145": "Si18 2.76, Si22 2.85, Ge5 2.86, Ge6 2.92"}, "loewdin_charges_e": {"Ge6": 0.04, "Pb145": 0.14, "mean of all atoms": 0.04}, "moments_muB": {"cell": 0.0, "Ge5": -0.29, "Ge9": 0.27}, "gap_eV": {"r²SCAN+rVV10": 0.41, "HSE06-D3(BJ)": 0.59}, "dipole_e_Å": 0.03, "other_bonds_since_the_reactants": "Ge5–Pb145, Ge6–Ge10 and Si18–Pb145 formed, and Ge5–Ge6, Ge6–Si18 and Ge10–Pb145 parted"}, {"state": "intermediate 5", "is": "a minimum", "energy_eV": 0.75, "other_bonds_since_the_reactants": "Ge5–Pb145, Ge6–Ge10 and Si18–Pb145 formed, and Ge5–Ge6, Ge6–Si18 and Ge10–Pb145 parted"}, {"state": "saddle 6", "is": "a saddle", "energy_eV": 1.43, "imaginary_wavenumber_per_cm": 125, "bonded_neighbours_Å": {"Ge6": "Ge11 2.61, Ge10 2.61, Si22 2.94", "Pb145": "Si22 2.78, Si18 2.78, Ge5 2.90"}, "loewdin_charges_e": {"Ge6": 0.18, "Pb145": 0.13, "mean of all atoms": 0.04}, "moments_muB": {"cell": 0.0, "Ge9": 0.33}, "gap_eV": {"r²SCAN+rVV10": 0.16, "HSE06-D3(BJ)": 0.39}, "dipole_e_Å": 0.07, "other_bonds_since_the_reactants": "Ge5–Pb145, Ge6–Ge10, Ge6–Ge11 and Si18–Pb145 formed, and Ge5–Ge6, Ge6–Si18, Ge6–Pb145 and Ge10–Pb145 parted"}, {"state": "the path's end", "is": "a minimum", "energy_eV": 0.76, "bonded_neighbours_Å": {"Ge6": "Ge11 2.47, Ge7 2.56, Si23 2.50", "Pb145": "Si22 2.74, Si18 2.76, Ge5 2.83"}, "loewdin_charges_e": {"Ge6": 0.07, "Pb145": 0.11, "mean of all atoms": 0.04}, "gap_eV": {"r²SCAN+rVV10": 0.53, "HSE06-D3(BJ)": 0.9}, "dipole_e_Å": 0.04, "other_bonds_since_the_reactants": "Ge5–Pb145, Ge6–Ge7, Ge6–Ge11, Ge6–Si23 and Si18–Pb145 formed, and Ge5–Ge6, Ge6–Si18, Ge6–Si22, Ge6–Pb145 and Ge10–Pb145 parted"}]}, "structures": {"about": "Positions in Å of the reacting groups and the atoms that hold them, with the vacuum along +z. The slab is periodic in its plane, so two bonded atoms may be printed a cell apart. The minima and saddles are r²SCAN+rVV10's.", "the path's start": "Ge5 0.56 3.85 15.44; Ge6 3.12 3.88 15.09; Ge7 8.17 3.86 15.37; Ge10 3.27 7.64 15.22; Ge11 8.60 7.69 14.60; Si18 3.75 1.90 13.85; Si22 3.74 5.79 13.63; Si23 7.74 5.65 13.75; Pb145 4.99 5.52 16.26", "saddle 1": "Ge5 0.59 3.90 15.42; Ge6 3.21 3.91 15.03; Ge7 8.20 3.85 15.40; Ge10 3.26 7.55 15.12; Ge11 8.63 7.68 14.59; Si18 3.75 1.87 13.86; Si22 3.70 5.74 13.59; Si23 7.74 5.64 13.79; Pb145 3.75 5.55 17.17", "saddle 2": "Ge5 -0.06 3.94 15.42; Ge6 4.66 3.81 15.05; Ge7 8.15 3.83 15.41; Ge10 3.24 7.63 15.27; Ge11 8.63 7.67 14.60; Si18 3.82 1.89 13.82; Si22 3.76 5.76 13.75; Si23 7.74 5.63 13.79; Pb145 2.51 4.90 16.37", "saddle 3": "Ge5 -0.18 3.74 15.40; Ge6 4.95 4.69 15.57; Ge7 8.20 3.88 15.39; Ge10 3.39 7.71 15.39; Ge11 8.62 7.70 14.59; Si18 3.72 1.86 13.85; Si22 3.82 5.92 13.75; Si23 7.75 5.66 13.77; Pb145 2.54 3.75 15.58", "saddle 4": "Ge5 0.38 3.84 15.32; Ge6 4.77 6.16 15.93; Ge7 8.20 3.85 15.39; Ge10 3.10 7.71 15.08; Ge11 8.59 7.68 14.59; Si18 3.78 1.86 13.82; Si22 3.85 5.72 13.67; Si23 7.75 5.63 13.76; Pb145 3.22 3.80 15.69", "saddle 5": "Ge5 0.70 3.91 14.98; Ge6 4.81 6.34 15.86; Ge7 8.19 3.84 15.39; Ge10 2.99 7.70 15.07; Ge11 8.58 7.67 14.60; Si18 3.80 1.86 13.81; Si22 3.85 5.66 13.70; Si23 7.75 5.62 13.76; Pb145 3.43 3.76 15.79", "saddle 6": "Ge5 1.00 3.84 14.84; Ge6 5.74 6.61 15.81; Ge7 8.14 3.87 15.34; Ge10 3.50 7.72 15.09; Ge11 8.00 7.65 15.03; Si18 3.82 1.90 13.81; Si22 3.86 5.72 13.73; Si23 7.73 5.65 13.70; Pb145 3.75 3.86 15.78", "the path's end": "Ge5 1.07 3.84 14.78; Ge6 6.93 5.93 15.94; Ge7 8.32 3.91 15.20; Ge10 3.42 7.67 15.37; Ge11 8.52 7.60 15.05; Si18 3.76 1.88 13.85; Si22 3.81 5.82 13.81; Si23 7.72 5.70 13.57; Pb145 3.73 3.88 15.75"}, "notes_on_the_results": {"doubts": ["The total spin changes between intermediate 1 and saddle 2. The crossing between the spin states wasn't calculated, and may lie higher or slow the step.", "The total spin changes between saddle 2 and intermediate 2. The crossing between the spin states wasn't calculated, and may lie higher or slow the step.", "The single point of saddle 2 has a force of 0.34 eV/Å, where the run that made its structure had 0.02.", "The program warned of the electronic state or energy of saddle 2 (changed order)."]}, "run_times": ["relaxations with the learned potential PET-MAD and D3(BJ), 5 runs (145 atoms): 49 to 250 s each on 8 vCPUs (AMD EPYC, Intel Xeon).", "r²SCAN+rVV10 relaxation in our DFT code, with the learned potential PET-MAD choosing the steps, 7 runs (145 atoms): 79 to 220 s each on 16 vCPUs (AMD EPYC).", "r²SCAN+rVV10 single point in our DFT code, with a search for lower electronic states, 31 runs (145 atoms): 93 to 703 s each on 16 vCPUs (AMD EPYC, Intel Xeon).", "search for the step's paths with the learned potential PET-MAD and D3(BJ) (145 atoms): 5,539 s on 16 vCPUs (Intel Xeon).", "r²SCAN+rVV10 search for saddles and their ends in our DFT code, with the learned potential PET-MAD choosing the steps, 2 runs (145 atoms): 7,095 to 20,330 s each on 16 vCPUs (AMD EPYC).", "rev-vdW-DF2 single point in our DFT code, with a search for lower electronic states, 2 runs (145 atoms): 100 to 125 s each on 16 vCPUs (AMD EPYC).", "RPBE single point in our DFT code, with a search for lower electronic states, 2 runs (145 atoms): 60 to 119 s each on 16 vCPUs (AMD EPYC).", "HSE06-D3(BJ) single point in our DFT code, with a search for lower electronic states, 2 runs (145 atoms): 20 to 21 s each on one H200.", "rev-vdW-DF2 single points on 7 structures in our DFT code, with a search for lower electronic states (145 atoms): 1,781 s on 16 vCPUs (AMD EPYC).", "RPBE single points on 7 structures in our DFT code, with a search for lower electronic states (145 atoms): 1,443 s on 16 vCPUs (AMD EPYC).", "HSE06-D3(BJ) single points on 7 structures in our DFT code, with a search for lower electronic states (145 atoms): 204 s on one H200.", "r²SCAN+rVV10 force constants by finite differences in our DFT code, 8 runs (145 atoms): 558 to 3,369 s each on 16 vCPUs (AMD EPYC, Intel Xeon)."]}